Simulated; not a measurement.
{"series": "The step along [1-10] on WSi₂(110)", "what_changes": "the terraces' width", "about": "These values are gathered from the members' own records, and the series may have further members that aren't given here. A pair of members is compared in the methods that have both. The methods disagree on it if two put it in opposite orders, each by more than any stated margin, and it's otherwise too close to tell if one is within that margin. Signs are counted likewise. A percentage is null where the mean size is within the margin. Agreement between methods doesn't show that they're right.", "quantities": [{"quantity": "the step's energy, in meV/Å, with its lowest ending and the chemical potentials midway", "methods_and_checks": ["Single points in VASP on PBEsol's structures, each stretched to the method's own bulk lattice, at 0 K and with no reconstruction. The slabs are about 18 Å thick, with 0.3 eV of smearing. The method missed our check against 13 measured step energies: r²SCAN+rVV10 was within 20% on Cu, Ag, Pt and Pb, but far off on TiN(111) and Nb(110). Its dipoles were 28% and 76% under two measured ones."], "members": [{"member": "7.8 Å, on (1 1 -1)", "note": "Of the first ending: A numerical check moves PBEsol's -129 meV by 30 meV, so the values may be off by about as much. The energy is negative in r²SCAN+rVV10, PBEsol, RPBE and LDA, by which the unreconstructed terrace may be unstable against forming steps.", "r²SCAN+rVV10": -6.1, "PBEsol": -28.5, "RPBE": -26.0, "LDA": -26.5}, {"member": "11.7 Å, on (3 3 -2)", "note": "Of the first ending: A numerical check moves PBEsol's -109 meV by 28 meV, so the values may be off by about as much. The thinner slab moves PBEsol's dipole of -0.029 debye by 0.009, so the dipoles are only rough. The energy is negative in r²SCAN+rVV10, PBEsol, RPBE and LDA, by which the unreconstructed terrace may be unstable against forming steps.", "r²SCAN+rVV10": -4.1, "PBEsol": -24.0, "RPBE": -22.7, "LDA": -20.5}, {"member": "15.6 Å, on (2 2 -1)", "note": "Of the first ending: A numerical check moves PBEsol's -92 meV by 27 meV, so the values may be off by about as much. The thinner slab moves PBEsol's dipole of -0.036 debye by 0.012, so the dipoles are only rough. The energy is negative in PBEsol, RPBE and LDA, by which the unreconstructed terrace may be unstable against forming steps.", "r²SCAN+rVV10": 0.4, "PBEsol": -20.3, "RPBE": -19.1, "LDA": -16.7}], "agreement": {"margin": 3.0, "all methods": {"on_each_member's_sign": {"agree": 2, "disagree": 0, "too_close_to_tell": 1}, "on_each_pair's_order": {"agree": 2, "disagree": 0, "too_close_to_tell": 1}}, "PBEsol against r²SCAN+rVV10": {"on_each_member's_sign": {"agree": 2, "disagree": 0, "too_close_to_tell": 1}, "on_each_pair's_order": {"agree": 2, "disagree": 0, "too_close_to_tell": 1}, "mean_difference": -21.0, "mean_absolute_difference_as_percent_of_the_mean_size": 594.3, "mean_absolute_difference_in_changes_between_members_as_percent_of_their_mean_size": 38.5}, "RPBE against r²SCAN+rVV10": {"on_each_member's_sign": {"agree": 2, "disagree": 0, "too_close_to_tell": 1}, "on_each_pair's_order": {"agree": 2, "disagree": 0, "too_close_to_tell": 1}, "mean_difference": -19.3, "mean_absolute_difference_as_percent_of_the_mean_size": 547.2, "mean_absolute_difference_in_changes_between_members_as_percent_of_their_mean_size": 20.0}, "LDA against r²SCAN+rVV10": {"on_each_member's_sign": {"agree": 2, "disagree": 0, "too_close_to_tell": 1}, "on_each_pair's_order": {"agree": 2, "disagree": 0, "too_close_to_tell": 1}, "mean_difference": -18.0, "mean_absolute_difference_as_percent_of_the_mean_size": 508.5, "mean_absolute_difference_in_changes_between_members_as_percent_of_their_mean_size": 61.5}}}, {"quantity": "the step's dipole, in debye for each period, with its lowest ending and the chemical potentials midway", "methods_and_checks": ["Single points in VASP on PBEsol's structures, each stretched to the method's own bulk lattice, at 0 K and with no reconstruction. The slabs are about 18 Å thick, with 0.3 eV of smearing. The method missed our check against 13 measured step energies: r²SCAN+rVV10 was within 20% on Cu, Ag, Pt and Pb, but far off on TiN(111) and Nb(110). Its dipoles were 28% and 76% under two measured ones."], "members": [{"member": "7.8 Å, on (1 1 -1)", "note": "Of the first ending: A numerical check moves PBEsol's -129 meV by 30 meV, so the values may be off by about as much. The energy is negative in r²SCAN+rVV10, PBEsol, RPBE and LDA, by which the unreconstructed terrace may be unstable against forming steps.", "r²SCAN+rVV10": -0.112, "PBEsol": -0.043, "RPBE": -0.108, "LDA": -0.018}, {"member": "11.7 Å, on (3 3 -2)", "note": "Of the first ending: A numerical check moves PBEsol's -109 meV by 28 meV, so the values may be off by about as much. The thinner slab moves PBEsol's dipole of -0.029 debye by 0.009, so the dipoles are only rough. The energy is negative in r²SCAN+rVV10, PBEsol, RPBE and LDA, by which the unreconstructed terrace may be unstable against forming steps.", "r²SCAN+rVV10": -0.098, "PBEsol": -0.029, "RPBE": -0.096, "LDA": -0.004}, {"member": "15.6 Å, on (2 2 -1)", "note": "Of the first ending: A numerical check moves PBEsol's -92 meV by 27 meV, so the values may be off by about as much. The thinner slab moves PBEsol's dipole of -0.036 debye by 0.012, so the dipoles are only rough. The energy is negative in PBEsol, RPBE and LDA, by which the unreconstructed terrace may be unstable against forming steps.", "r²SCAN+rVV10": -0.107, "PBEsol": -0.036, "RPBE": -0.103, "LDA": -0.009}], "agreement": {"margin": 0.02, "all methods": {"on_each_member's_sign": {"agree": 0, "disagree": 0, "too_close_to_tell": 3}, "on_each_pair's_order": {"agree": 0, "disagree": 0, "too_close_to_tell": 3}}, "PBEsol against r²SCAN+rVV10": {"on_each_member's_sign": {"agree": 3, "disagree": 0}, "on_each_pair's_order": {"agree": 0, "disagree": 0, "too_close_to_tell": 3}, "mean_difference": 0.0697, "mean_absolute_difference_as_percent_of_the_mean_size": 65.9, "mean_absolute_difference_in_changes_between_members_as_percent_of_their_mean_size": null}, "RPBE against r²SCAN+rVV10": {"on_each_member's_sign": {"agree": 3, "disagree": 0}, "on_each_pair's_order": {"agree": 0, "disagree": 0, "too_close_to_tell": 3}, "mean_difference": 0.00333, "mean_absolute_difference_as_percent_of_the_mean_size": 3.2, "mean_absolute_difference_in_changes_between_members_as_percent_of_their_mean_size": null}, "LDA against r²SCAN+rVV10": {"on_each_member's_sign": {"agree": 0, "disagree": 0, "too_close_to_tell": 3}, "on_each_pair's_order": {"agree": 0, "disagree": 0, "too_close_to_tell": 3}, "mean_difference": 0.0953, "mean_absolute_difference_as_percent_of_the_mean_size": 90.2, "mean_absolute_difference_in_changes_between_members_as_percent_of_their_mean_size": null}}}]}